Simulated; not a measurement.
{"formula": "Y6In2N", "space_group": "Fm-3m", "property": "relaxed structure and formation energy", "method": {"name": "r²SCAN", "program": "dft", "known_error": "On alloys and other crystals with few anions or none in our tests, it missed measured formation enthalpies by 0.05 eV per atom and volumes by 1.5% on average. Its competing phases and elements may have used one too. Put on one zero, their energies agreed within 0.13 meV per atom in nine of ten, but about one magnetic run in fifty ended in another state."}, "notes": ["A learned potential took the relaxation's first steps, and DFT finished it. No distortion of lower symmetry was looked for, except any that an order of spins or orbitals brings, so the crystal may be unstable against one.", "The hull is built from a list of measured and predicted phases of these elements, in the same method. Most of those were relaxed by a learned potential and then loosely by DFT, which in a few left the potential's cell as it was.", "In our tests the cohesive energies of 22 transition metals missed by 0.4 eV per atom on average, and a compound carries its elements' errors in proportion.", "The states at the Fermi level are averaged over about 0.1 eV.", "The formation energy is relative to hcp Y (ferromagnetic in r²SCAN, unlike the real metal; the moments lower it by about 40 meV per atom), tetragonal In and N₂ molecules.", "Our list of phases has no other structure of this formula, so none was compared."], "caution": "Some of these results are doubtful; see the notes after them.", "structure": {"cell": {"a": 9.72}, "sites": [["Y", "24e", 0.244, 0, 0], ["In", "8c", 0.25, 0.25, 0.25], ["N", "4a", 0, 0, 0]], "relaxed_in": "r²SCAN", "before_relaxation": {"source": "a calculated one from the Alexandria database", "space_group": "Fm-3m", "cell": {"a": 9.742}, "sites": [["Y", "24e", 0.2442, 0, 0], ["In", "8c", 0.25, 0.25, 0.25], ["N", "4a", 0, 0, 0]]}}, "values": {"formation_energy_eV_per_atom": -0.758, "energy_above_hull_meV_per_atom": 61, "cohesive_energy_eV_per_atom": 4.57, "band_gap_eV": 0.0, "states_at_fermi_level_per_eV_per_atom": 0.81, "unenhanced_sommerfeld_coefficient_mJ_per_K2_per_mol_of_atoms": 1.91, "density_g_per_cm3": 5.62, "volume_Å3_per_atom": 25.51, "magnetic_order": "ferromagnetic", "kind_of_order_is_decided_in_this_method": false, "net_moment_μB_per_formula_unit": 0.67, "dimensions_of_bonding": 3, "is_polar": false, "nearest_neighbours_Å": {"Y–N": 2.37, "Y–In": 3.44}, "neighbours": {"Y": "1 N at 2.37 Å, 8 Y (4 at 3.35 and 4 at 3.52 Å) and 4 In at 3.44 Å", "In": "12 Y at 3.44 Å [cuboctahedron]", "N": "6 Y at 2.37 Å [NY₆ octahedron]"}, "lowest_mixture_of_other_formulas": [{"formula": "Y3InN", "space_group": "Pm-3m", "share_of_atoms": 0.556, "formation_energy_eV_per_atom": -1.178, "structure_is_by_analogy": true}, {"formula": "Y2In", "space_group": "P6_3/mmc", "share_of_atoms": 0.333, "formation_energy_eV_per_atom": -0.495, "structure_is_from": "the Materials Project"}, {"formula": "Y", "share_of_atoms": 0.111}], "energy_above_that_mixture_meV_per_atom": 61}, "notes_on_the_results": {"notes": ["Its moments are too faint for the states to be ranked, so the kind of order isn't decided.", "DFT often gives a metal weak moments that the real one lacks, so this one's may not be real."]}, "run_times": {"relaxation_and_ground_state": ["The learned potential PET-MAD, first guess at the structure, which DFT may not use (9 atoms): 14 s on 4 vCPUs (Intel Xeon).", "r²SCAN single point, 9 runs (9 atoms): from 6 s (5×5×5 k-mesh, light settings) to 47 s (5×5×5 k-mesh, spin-polarised, light settings) on 4 vCPUs, summing to 2.4 min.", "r²SCAN single point, 3 runs (18 atoms, 108 k-points, spin-polarised, light settings): 10 to 11 s each on 16 vCPUs (AMD EPYC), summing to 31 s.", "r²SCAN relaxation (9 atoms, 6×6×6 k-mesh, spin-polarised, 4 steps): 10 s on 16 vCPUs (AMD EPYC).", "r²SCAN single point with band energies (9 atoms, 7×7×7 k-mesh, bands at 45 k-points, spin-polarised): 9 s on 16 vCPUs (AMD EPYC).", "Together these used 24 vCPU-minutes."]}}